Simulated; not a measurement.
{"formula": "Sr2NiUO6", "space_group": "P2_1/c", "property": "surface energy and band edges", "of": {"face": "(0 0 1)", "terminations": ["2 O, with NiU at 0.30 Å beneath it as cut", "Sr2O2, with 2 O at 1.73 Å beneath it as cut"]}, "method": {"name": "r²SCAN+U (U = 2.4 eV on Ni and 1 eV on uranium) on a slab, with HSE06 for the band edges that are marked so", "program": "dft", "known_error": "Magnets with a gap are untested, and on ten faces of other crystals ionisation energies were on average 0.8 eV too low in r²SCAN and 0.4 eV off in HSE06, and up to 1.7 and 1.1 too low. No slab in those tests had a U."}, "notes": ["The slab was started in the crystal's magnetic order, and no other was tried at the face.", "The band edges are the crystal's own, and leave out the face's states in the gap, which either side may hold.", "The moments are sizes, for each element's outermost atoms, however deep those lie. Each is within a sphere whose radius is about 0.4 of its atom's shortest bond, so a change in that bond at the face changes the value by that alone.", "The cut breaks 17.9 Sr–O (2.55 to 2.90 Å), 3.0 Ni–O (2.09 Å) and 3.0 U–O (2.08 Å) bonds per nm², for the two new faces together.", "The slab's two sides differ, so its energy and stress are their means, and any pair of numbers is in the order of the terminations.", "With a U, the d or f electrons at a face may have several states, and no other was sought.", "The slab is bare and stoichiometric. A learned potential (PET-OMat) chose its cut and starting positions, from which r²SCAN+U relaxed it, with its middle held. A reconstruction may have been missed.", "The remaining notes are on the crystal's structure and ground state.", "In our tests on oxides of divalent Mn or Ni, the gap in r²SCAN with a U was mostly too narrow, by up to 1.8 eV.", "With spin–orbit coupling a gap in r²SCAN+U is usually too narrow, so it needn't be nearer the real one than the gap without.", "r²SCAN+U can choose the wrong magnetic order, or give one to a crystal that really has none."], "values": {"mean_surface_energy_J_per_m2": 1.11, "ionisation_energy_eV": [4.41, 3.87], "electron_affinity_eV": [2.43, 1.9], "ionisation_energy_hse06_eV": [4.99, 4.53], "electron_affinity_hse06_eV": [1.73, 1.27], "filled_surface_states_above_valence_top_eV": 0.3, "empty_surface_states_below_conduction_bottom_eV": 0.31, "mean_tensile_surface_stress_averaged_over_directions_N_per_m": 1.8, "outer_atoms_move_out_from_slab_middle_A": [{"O": -0.18}, {"Sr": -0.15, "O": 0.02}], "moment_within_spheres_of_topmost_atoms_μB": [{"Ni": 1.64}, {"Ni": 1.67}], "their_moment_within_spheres_in_the_crystal_μB": [{"Ni": 1.69}, {"Ni": 1.69}]}, "structure": {"cell": {"a": 5.776, "b": 5.791, "c": 9.968, "beta": 125.13}, "sites": [["Sr", "4e", 0.2412, 0.0319, 0.7482], ["Ni", "2a", 0, 0, 0], ["U", "2d", 0.5, 0, 0.5], ["O", "4e", 0.1795, 0.2144, 0.4638], ["O", "4e", 0.2472, 0.7165, 0.4616], ["O", "4e", 0.322, 0.0157, 0.2504]], "relaxed_in": "r²SCAN+U (U = 2.4 eV on Ni and 1 eV on uranium)", "starting_structure": "a calculated one from the Materials Project", "slab": {"atoms": 60, "thickness_A": 24.5, "surface_cell": {"a": 5.78, "b": 5.79, "gamma": 90.0}}}, "ground_state": {"method": "r²SCAN+U", "program": "dft", "energy_above_hull_meV_per_atom": 23, "magnetic_order": "antiferromagnetic"}, "notes_on_the_results": {"notes": ["The band edges in HSE06 rest on its gap for the crystal, of 3.26 eV. Spin–orbit coupling, which is left out, may narrow this gap, as it does those of UO₃'s forms by 0.4 to 1.0 eV (Wei et al., 2025). Without it, HSE06's gaps for four of those are 0.3 to 1.3 eV wider than the measured ones.", "The values leave out spin–orbit coupling, which takes the crystal's gap from 1.98 to 1.71 eV, and can move both band edges.", "Another cut of this face gives 1.16 J/m²."]}, "run_times": {"this_property": ["The learned potential PET-OMat, first guess at the structure, which DFT may not use (20 atoms): 11 s on 4 vCPUs (AMD EPYC).", "The learned potential PET-OMat, screening and relaxations of candidate slabs, 4 runs (at most 96 atoms): from 93 s (1 face) to 6.6 min (14 faces) on 16 vCPUs (AMD EPYC), summing to 13 min.", "r²SCAN+U relaxation in a fixed cell, 8 runs (spin-polarised, cell with vacuum): from 5.4 min (40 atoms, 9 k-points, 6 steps) to 33 min (60 atoms, 6 k-points, 11 steps) on 16 vCPUs, summing to 1.9 h.", "r²SCAN+U single point, 16 runs (spin-polarised): from 30 s (20 atoms, 48 k-points) to 9.8 min (60 atoms, 16 k-points, cell with vacuum) on 16 vCPUs, summing to 60 min.", "r²SCAN+U single point with band energies, 5 runs (spin-polarised): from 11 s (20 atoms, 30 k-points, bands at 1 k-point) to 28 min (60 atoms, 12 k-points, bands at 29 k-points, cell with vacuum) on 16 vCPUs, summing to 91 min.", "HSE06 single point with band energies (20 atoms, 30 k-points, bands at 3 k-points, spin-polarised): 4.2 min on 16 vCPUs (AMD EPYC).", "HSE06 single point, 4 runs (40 atoms, spin-polarised, cell with vacuum): from 27 min (9 k-points) to 36 min (6 k-points) on 16 vCPUs, summing to 2.1 h.", "Together these used 108 vCPU-hours.", "These runs were for 4 cuts of its faces together."]}}